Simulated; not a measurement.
{"formula": "Li8NpO6", "space_group": "R-3", "property": "magnetic ordering temperature, exchange couplings and magnons", "method": {"name": "r²SCAN+U (U = 1 eV on Np) fit to collinear orders' energies, with a classical Monte Carlo", "program": "The DFT code and UppASD 6.0.2", "known_error": "Our tests had too few crystals with such spins to give its error."}, "notes": ["These values belong to the calculated collinear order, which may well not be the real one, and another order would have others.", "The couplings are from the energies of collinear orders, with the relaxed crystal held. 6 runs were made, in cells of up to 30 atoms. The k-meshes have 32 points.", "The Curie–Weiss temperature is much rougher than an ordering temperature, and can have the wrong sign where couplings compete.", "With the same couplings, quantum spins S would have mean-field and Curie–Weiss temperatures (S + 1)/S times as large as these classical ones.", "With a U the couplings and magnons may still be too strong. Classical spins order too low, which can hide that in the temperature.", "The remaining notes are on the crystal's structure and ground state.", "The ground state's moments on neptunium are the spins alone, without the orbital moments that spin–orbit coupling brings. The real moments on neptunium, and their order, may be quite different, or they may vanish.", "r²SCAN+U can choose the wrong magnetic order, or give one to a crystal that really has none."], "caution": "The crystal's structure or ground state is in some doubt; see the notes after the results.", "values": {"curie_temperature_K": null}, "structure": {"cell": {"a": 5.589, "c": 16.065}, "sites": [["Li", "6c", 0, 0, 0.3583], ["Li", "18f", 0.0236, 0.3778, 0.8757], ["Np", "3a", 0, 0, 0], ["O", "18f", 0.0062, 0.3567, 0.7525]], "relaxed_in": "r²SCAN+U (U = 1 eV on Np)", "starting_structure": "a calculated one from the Open Quantum Materials Database"}, "ground_state": {"method": "r²SCAN+U", "program": "dft", "energy_above_hull_meV_per_atom": 11, "magnetic_order": "ferromagnetic", "kind_of_order_is_decided_in_this_method": false}, "notes_on_the_results": {"notes": ["Because of the f moments of Np, none of the figures below is given as a value.", "They are fitted to E = −Σ J e·e over pairs of unit vectors, so a positive J favours parallel spins. There are 3 couplings, out to 8.4 Å, which take in those of longer bonds. They have as many terms as there are energies, so nothing tests the fit. The spins are Np 3.0 μB, by the orders' net moments. Spin–orbit coupling is left out, and the functional describes the f moments of Np badly, so what follows may be far from the truth.", "The chief couplings in meV, each with the first atom's number of such neighbours: Np–Np 0.00 (6 at 5.59 Å), +0.03 (6 at 6.25 Å), 0.00 (6 at 8.39 Å).", "All of one atom's couplings add up to: Np +0.18 meV.", "In the model this order is stable against every small turn, so no spiral, canting or other order lies lower.", "In a classical Monte Carlo (UppASD) it orders at 0.52 K, against 0.71 K in mean field. The Curie–Weiss temperature is +0.71 K for these classical spins.", "Magnons, by UppASD's linear spin-wave theory without anisotropy: their band is 0.22 meV wide, and the stiffness D of ħω = Dq² is 0.59 meV Å², the geometric mean of three principal values that run from 0.36 to 1.6. That is an exchange stiffness A of 0.00 pJ/m.", "The remaining notes are on the crystal's structure and ground state.", "The magnetic order is undecided, since the lowest states are too close to rank with confidence."]}, "run_times": {"this_property": ["r²SCAN+U single point, 4 runs (30 atoms, 32 k-points, spin-polarised): 12 to 28 s each on 16 vCPUs, summing to 77 s.", "r²SCAN+U single point, 2 runs (30 atoms, 32 k-points, spin-polarised): 56 to 64 s each on 4 vCPUs (Intel Xeon).", "UppASD, classical Heisenberg Monte Carlo temperature scan with the model's ground state and spin waves (1 spin and 9 couplings per cell, supercells of some thousands of spins): 34 s on 16 vCPUs (AMD EPYC).", "Together these used 38 vCPU-minutes."]}}